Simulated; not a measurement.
{"formula": "Sb2Se3", "space_group": "Pnma", "property": "Seebeck coefficient against doping and temperature", "of": {"carriers": "electrons"}, "method": {"name": "Boltzmann equation at a constant relaxation time, on r²SCAN's bands with spin–orbit coupling and without rVV10", "program": "The DFT code and BoltzTraP2 26.3.1", "known_error": "In our only tests with gaps over 1 eV in r²SCAN, on three oxides and TiCoSb, whose gaps reach 2.2 eV, it fell short of all 14 measured coefficients, typically by a third. Our checks add no k-points between the lines that a note describes, so a value can occasionally be off by several times what they show, above all where many bands cross near an edge, as in a supercell."}, "notes": ["Each mass is that of one parabolic band with as many electrons and the same conductivity or Seebeck coefficient. Those are of the electrons alone, and count the undoped crystal's own among them.", "While one sign of carrier conducts, the coefficient depends on how the relaxation time changes with energy, and not on its length. The second set of values has scattering in proportion to the density of states, which in doped crystals missed measurements by more, nearly always falling short, and sometimes had the wrong sign.", "The highest power factor is sought among the dopings of 10¹⁷ to 10²¹ per cm³ that give the coefficient the carriers' own sign, and leave the Fermi level within 0.5 eV of the gap.", "Doping only moves the Fermi level in the static crystal's bands, which is crude at 10²¹ per cm³. Phonon drag and polarons are left out, and whether the crystal can be so doped or so heated isn't calculated.", "The remaining notes are on the crystal's structure and ground state.", "Without spin–orbit coupling, a narrow gap in r²SCAN+rVV10 of a compound of Sb, Te, Hg or Tl can be too wide as well as too narrow."], "caution": "Some of these results are doubtful; see the notes after them.", "values": {"net_doping_per_cm3": [1e+18, 1e+19, 1e+20, 1e+21], "seebeck_coefficient_microvolt_per_K": {"300 K": [-511, -315, -133, -28], "600 K": [-592, -394, -201, -56], "900 K": [-565, -442, -248, -85]}, "seebeck_coefficient_with_scattering_by_density_of_states_microvolt_per_K": {"300 K": [-455, -262, -101, 4], "600 K": [-543, -346, -156, -6], "900 K": [-550, -390, -196, -26]}, "seebeck_coefficient_by_axis_microvolt_per_K": {"a": {"300 K": [-483, -288, -124, null], "600 K": [-617, -421, -243, null], "900 K": [-583, -514, -327, -170]}, "b": {"300 K": [-516, -320, -137, -18], "600 K": [-593, -395, -201, -38], "900 K": [-586, -436, -240, -63]}, "c": {"300 K": [-497, -301, -119, -59], "600 K": [-580, -383, -193, -94], "900 K": [-477, -447, -259, -122]}}, "conductivity_over_relaxation_time_1e18_per_ohm_m_s": {"300 K": [0.069, 0.69, 6.4, 37], "600 K": [0.058, 0.58, 5.5, 34], "900 K": [0.057, 0.48, 4.6, 31]}, "conductivity_over_relaxation_time_by_axis_1e18_per_ohm_m_s": {"a": {"300 K": [0.0084, 0.081, 0.64, null], "600 K": [0.0067, 0.067, 0.64, null], "900 K": [0.0086, 0.071, 0.71, 8.5]}, "b": {"300 K": [0.16, 1.6, 15, 85], "600 K": [0.14, 1.4, 13, 76], "900 K": [0.13, 1.1, 11, 66]}, "c": {"300 K": [0.043, 0.42, 3.6, 18], "600 K": [0.032, 0.32, 2.9, 19], "900 K": [0.033, 0.26, 2.4, 19]}}, "undoped_seebeck_coefficient_microvolt_per_K": {"600 K": -408, "900 K": -298}, "undoped_seebeck_coefficient_with_scattering_by_density_of_states_microvolt_per_K": {"600 K": -665, "900 K": -459}, "undoped_seebeck_coefficient_by_axis_microvolt_per_K": {"a": {"600 K": null, "900 K": null}, "b": {"600 K": -657, "900 K": -440}, "c": {"600 K": 104, "900 K": 34}}, "undoped_conductivity_over_relaxation_time_1e18_per_ohm_m_s": {"600 K": 0.00056, "900 K": 0.026}, "undoped_conductivity_over_relaxation_time_by_axis_1e18_per_ohm_m_s": {"a": {"600 K": 9.3e-05, "900 K": 0.0046}, "b": {"600 K": 0.0011, "900 K": 0.052}, "c": {"600 K": 0.00047, "900 K": 0.02}}, "undoped_carriers_of_each_sign_per_cm3": {"600 K": 6800000000000000.0, "900 K": 3.8e+17}, "fermi_level_above_the_conduction_band_bottom_eV": {"300 K": [-0.09, -0.02, 0.06, 0.27], "600 K": [-0.23, -0.11, 0.02, 0.25], "900 K": [-0.4, -0.23, -0.04, 0.23]}, "conductivity_mass_in_electron_masses": {"300 K": [0.41, 0.41, 0.44, 0.76], "600 K": [0.48, 0.48, 0.51, 0.82], "900 K": [0.58, 0.59, 0.61, 0.91]}, "seebeck_mass_in_electron_masses": {"300 K": [1.1, 1.1, 1.1, 0.93], "600 K": [1.1, 1.1, 1.0, 0.94], "900 K": [1.0, 1.0, 1.0, 0.99]}, "highest_power_factor_over_relaxation_time_1e10_W_per_m_K2_s": {"300 K": 12, "600 K": 23, "900 K": 33}, "doping_at_that_power_factor_per_cm3": {"300 K": 7e+19, "600 K": 2e+20, "900 K": 3e+20}, "seebeck_coefficient_at_that_power_factor_microvolt_per_K": {"300 K": -158, "600 K": -168, "900 K": -172}, "gap_of_these_bands_eV": 1.04}, "structure": {"cell": {"a": 12.011, "b": 3.989, "c": 11.603}, "sites": [["Sb", "4c", 0.0302, 0.25, 0.1709], ["Sb", "4c", 0.3552, 0.25, 0.9615], ["Se", "4c", 0.0531, 0.25, 0.6287], ["Se", "4c", 0.2104, 0.25, 0.306], ["Se", "4c", 0.3721, 0.25, 0.5542]], "relaxed_in": "r²SCAN+rVV10", "starting_structure": "a measured one from the Crystallography Open Database"}, "ground_state": {"method": "r²SCAN+rVV10", "program": "dft", "energy_above_hull_meV_per_atom": 0, "magnetic_order": "none"}, "notes_on_the_results": {"notes": ["The undoped crystal's own electrons and holes change the coefficient by 10 μV/K or more up to 10¹⁸ per cm³ at 900 K, and the second set's often at heavier doping and lower temperature too. Those values hang on the gap, and on giving electrons and holes the same relaxation time. r²SCAN usually makes a gap too narrow. HSE06 gives these bands a gap of 1.31 eV.", "The bands have a gap of 1.04 eV, against a gap of 1.13 eV without spin–orbit coupling.", "The sums count the calculated bands' states within 1.2 eV of the band edges, with BoltzTraP2's limit on the Fermi function's argument (fd._FD_XMAX) set to 60. For the second set, our script finds the mean squared velocity at each energy in bins of 0.005 meV, on up to eight randomly shifted k-meshes.", "BoltzTraP2 interpolated the bands from 336 k-points that symmetry leaves distinct, and misses further points near the edges by about 2 meV. The crystal's lattice planes lie up to 12.0 Å apart, so each k-point near a band edge was put on a line of 12 across the zone, at right angles to those planes. As a check, the sums were repeated with lines of half as many, and with a Fourier series that is smoother from one line to the next, each time with other random shifts. That changes the given tables of Seebeck coefficients and conductivities by 5% or less, with a coefficient's size taken as at least 86 μV/K and at most 500. Any that it changes by over 5%, or doesn't give, is null, as is an axis's coefficient wherever its conductivity is. So is any mass or power factor that rests on one, or itself changes by over 10%, or whose best doping isn't settled.", "The undoped values hang on the gap, and the coefficient above all on the assumption that electrons and holes have the same relaxation time. At 600 K they hold only for a perfect crystal, since a real one's defects can outnumber so few carriers. At 300 K so few carriers cross the gap that they aren't given.", "The values without an axis are for grains of all orientations side by side. It can conduct under 5% as well along a as it does at best, so the coefficient there is of little use, and a few carriers of the other sign can set it."]}, "run_times": {"this_property": ["r²SCAN single point (20 atoms, 20 k-points): 16 s on 4 vCPUs (AMD EPYC).", "r²SCAN single point (20 atoms, 84 k-points): 13 s on 16 vCPUs (AMD EPYC).", "r²SCAN single point with band energies, 3 runs (20 atoms, 20 k-points): from 10 s (bands at 41 k-points) to 18 s (bands at 59 k-points) on 16 vCPUs (AMD EPYC), summing to 44 s.", "r²SCAN+SOC single point with band energies, 4 runs (20 atoms, 20 k-points): from 51 s (bands at 24 k-points) to 8.4 min (bands at 113 k-points) on 16 vCPUs, summing to 14 min.", "BoltzTraP2, band interpolation and Boltzmann transport, 3 runs (20 atoms, 22 bands): from 12 s (336 irreducible k-points) to 16 s (261 irreducible k-points) on 4 vCPUs (AMD EPYC), summing to 43 s.", "Together these used 4.0 vCPU-hours."]}}